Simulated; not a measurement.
{"formula": "Mg2TaPt3Sb3", "space_group": "Cc", "property": "elastic stiffness", "method": {"name": "r²SCAN, from the stresses under strains of about 1% with the atoms relaxed, at 0 K", "program": "dft", "known_error": "In our tests of r²SCAN on semiconductors and insulators without moments, the bulk modulus was typically 6% from the measured one (167 crystals), and the shear modulus 4%, mostly too high (57). The strained cells have tetrahedra with Blöchl's correction."}, "notes": ["The constants are the independent ones, in Voigt's notation, with x along a and y in the plane of a and b.", "The first three moduli are a polycrystal's, as Hill's means of Reuss's and Voigt's bounds, and they give the sound speeds and the Debye temperature. The hydrostatic bulk modulus is a single crystal's, in the limit of zero pressure. The minimum conductivity is Cahill's estimate of what vibrations alone would carry in the same solid fully disordered, at high temperature, and isn't the crystal's.", "An elastically stable crystal can still have unstable vibrations.", "The values leave out spin–orbit coupling.", "The remaining notes are on the crystal's structure and ground state.", "The ground state's band edges weren't searched for again with spin–orbit coupling, so its gap with that may be too wide. The ground state's two gaps alone don't show whether spin–orbit coupling has inverted the bands."], "caution": "The crystal's structure or ground state is in some doubt; see the notes after the results.", "structure": {"cell": {"a": 7.7, "b": 13.325, "c": 7.707, "beta": 109.57}, "sites": [["Mg", "4a", 0, 0.0834, 0], ["Mg", "4a", 0.0059, 0.2519, 0.5007], ["Ta", "4a", 0.0054, 0.4174, 0.0018], ["Pt", "4a", 0.3628, 0.416, 0.1215], ["Pt", "4a", 0.3855, 0.2409, 0.6226], ["Pt", "4a", 0.3906, 0.0744, 0.1376], ["Sb", "4a", 0.2429, 0.085, 0.7559], ["Sb", "4a", 0.2567, 0.2462, 0.2503], ["Sb", "4a", 0.2635, 0.4114, 0.7489]], "relaxed_in": "r²SCAN", "starting_structure": "a calculated one from the Open Quantum Materials Database"}, "values": {"bulk_modulus_GPa": 122, "shear_modulus_GPa": 54.9, "young_modulus_GPa": 143, "poisson_ratio": 0.3, "elastically_stable": true, "elastic_constants_GPa": {"C11": 201, "C12": 84.8, "C13": 78.4, "C22": 199, "C23": 82.0, "C33": 205, "C44": 50.4, "C55": 50.5, "C66": 58.1, "C15": 9.4, "C25": -8.7, "C35": -1.7, "C46": -10.3}, "density_g_per_cm3": 10.5, "hydrostatic_bulk_modulus_GPa": 122, "bulk_modulus_bounds_GPa": [122, 122], "shear_modulus_bounds_GPa": [53.9, 55.8], "universal_anisotropy_index": 0.18, "bulk_over_shear_modulus": 2.22, "young_moduli_along_x_y_z_GPa": [151, 147, 160], "linear_compressibilities_along_x_y_z_per_TPa": [2.75, 2.73, 2.73], "longitudinal_sound_speed_km_per_s": 4.3, "transverse_sound_speed_km_per_s": 2.28, "mean_sound_speed_km_per_s": 2.55, "debye_temperature_K": 277, "minimum_lattice_thermal_conductivity_W_per_m_K": 0.65}, "ground_state": {"method": "r²SCAN", "program": "dft", "energy_above_hull_meV_per_atom": 0, "magnetic_order": "none"}, "notes_on_the_results": {"notes": ["The remaining notes are on the crystal's structure and ground state.", "Without spin–orbit coupling, a narrow gap in r²SCAN of a compound of Sb, Te, Hg or Tl can be too wide as well as too narrow."]}, "run_times": {"this_property": ["r²SCAN relaxation in a fixed cell for the elastic constants, 8 runs (18 atoms, 8×8×8 k-mesh, 5 steps): 46 s to 2.3 min each on 16 vCPUs (AMD EPYC), summing to 12 min."]}}